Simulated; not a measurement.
{"property": "binding energies and charge levels of a defect pair", "host": "zinc-blende GaAs", "formula": "GaAs", "space_group": "F-43m", "defect": "Mg on a site of Ga next to Sn on a site of Ga", "symbol": "Mg_Ga–Sn_Ga", "method": "The defects' values and the gaps are calculated by DFT, and not measured. The main ones are the hybrid HSE06's, with r²SCAN's beside them where those were obtained. The program is the DFT code, a plane-wave PAW code, at 420 eV, with one mean-value k-point in each supercell. In every functional the cell is held at r²SCAN's lattice, and the host's sites and the distances between them are r²SCAN's. At each charge r²SCAN relaxed many starts in the small cell (sites, bonds made or broken, spins and random moves), and the best of those in the main cell. HSE06 then relaxed the best few at the charges that might be stable, with further starts where a carrier might settle on one atom. In the main cell the lowest states' energies add r²SCAN's change from that k-point to a 2×2×2 mesh. Charged cells have Kumagai and Oba's correction (Phys. Rev. B 89, 195205), by our own code, with the static permittivity. Band edges are the perfect crystal's in the same functional, a hybrid's from a coarse mesh plus r²SCAN's change to a fine one, and they aren't shifted to the measured gap. As a check of the size, r²SCAN's lowest structures were relaxed again in the large cell. There is no spin–orbit coupling, dispersion term or vibrational energy. Each run's spin is collinear and fixed. Open shells with no net spin were tried only on dangling bonds in a covalent crystal, or where some moments had turned over by themselves. Holes on separate anions were mostly tried only with parallel spins, so their net spin is undecided.", "known_error": "Against 60 measured levels of pairs, most of them in Si and none a deep one in an oxide, this method's HSE06 missed by 0.09 eV on average and by at most 0.42, so close levels or spins may be in the wrong order, and 14 of the 60 came out metastable or at or beyond a band's edge. Against 18 measured binding energies HSE06 missed by 0.21 eV on average and by at most 0.74, nearly always binding too strongly. Other functionals' values weren't checked against measurements. Levels in wide-gap oxides and nitrides are probably less sure, since they move with the share of exact exchange. The large cell moved about 95% of r²SCAN's levels and bindings by 0.09 eV or less, though it tends to move a layered host's further. Searching 61 defects again, with three times the random moves, found a lower state in HSE06 for 5 of them, by 0.2 to 0.5 eV, and at 7 of 183 stable charges.", "definitions": "The two parts are nearest neighbours of their kinds of site, and an interstitial lies beside its partner or on an atom beside it. A binding energy is the separate parts' energy less the pair's, so it's positive where they attract. At a fixed charge the parts share it in the cheapest way that their counted states allow, which may leave a hole (h⁺) or an electron (e⁻) to the crystal. At a given Fermi level each has its own stable charge, and electrons come and go at that level. A neutral defect is the lowest of its neutral state and its charged ones with their carriers given to the crystal, at the band's edge or self-trapped. Each charge has the lowest sites, shape and spin that were found for it, so a level may join states on unlike sites. Levels are thermodynamic. Stable charges, structures and unlabelled values are HSE06's. A level at or just beyond an edge is of a localised state, and may lie inside the real gap, above all where HSE06's is too narrow. Another functional's values are for the same charges, from its own valence band, and may lie outside its own gap. They're left out where no such state was obtained in it, or its lowest isn't counted. A state isn't counted if a carrier has over 30% of its weight spread on the far half of the atoms, so shallow, hydrogen-like levels are missing, and such a donor or acceptor shows as charged across the gap. Nor is one in which the host breaks down at an extreme charge, by joining its anions with more holes than the parts bring or by further atoms leaving their sites, though most that have a milder charge's shape do count, as do most pairs with v_O at +2. Such states weren't searched in full. A state's energy is its cell's less the perfect cell's, with its electrons exchanged at the valence band's top and no reservoir for its atoms. Its nearest atoms are in Å from its middle. An atom's moment is the spin in its share of the cell, which can be a neighbour's dangling bond's. A small v is a vacancy.", "notes_with_values_in_HSE06_unless_they_name_another_method": [], "band_gap_eV": {"HSE06": 1.35, "r2SCAN": 0.96}, "binding_energies": {"at_fixed_charge": [{"reaction": "Mg_Ga(-1) + Sn_Ga(+1) → Mg_Ga–Sn_Ga(0)", "binding_eV": {"HSE06": 0.28, "r2SCAN": 0.27, "r2SCAN_in_the_large_cell": 0.27}}], "by_fermi_level_in_HSE06": [{"fermi_level": "the valence band's top", "reaction": "Mg_Ga(-1) + Sn_Ga(+1) → Mg_Ga–Sn_Ga(0)", "binding_eV": {"HSE06": 0.28}}, {"fermi_level": "mid-gap", "reaction": "Mg_Ga(-1) + Sn_Ga(+1) → Mg_Ga–Sn_Ga(0)", "binding_eV": {"HSE06": 0.28}}, {"fermi_level": "the conduction band's bottom", "reaction": "Mg_Ga(-1) + Sn_Ga(+1) → Mg_Ga–Sn_Ga(0)", "binding_eV": {"HSE06": 0.28}}], "between_neutral_defects_in_HSE06": {"binding_eV": {"HSE06": 1.63}, "with_their_carriers_in_the_crystal": ["Mg_Ga(-1)", "Sn_Ga(+1)"]}, "further_apart_in_r2SCAN": {"charge": 0, "about": "Some pairings beyond nearest neighbours, on the nearest pair's kinds of site, each relaxed once at its spin, with no search. A negative energy means that it's bound more strongly.", "pairings": [{"sites_apart_Å": 5.67, "energy_above_the_nearest_pair_eV": {"r2SCAN": 0.06}}]}}, "stable_charges_in_HSE06": [0], "charge_transition_levels": [], "parts_alone": {"Mg_Ga": {"stable_charges_in_HSE06": [-1], "charge_transition_levels": []}, "Sn_Ga": {"stable_charges_in_HSE06": [1], "charge_transition_levels": []}}, "states": [{"method": "HSE06, with r²SCAN's change to the finer mesh in its energy", "charge": 0, "stable_for_fermi_levels_eV": [0.0, 1.35], "net_spin_μB": 0, "structure": "One Mg lies on a 4-fold site of Ga, with 4 As at 2.53 to 2.55 Å. One Sn lies on a 4-fold site of Ga, with 4 As at 2.56 to 2.60 Å. Those two atoms are 4.06 Å apart.", "energy_eV": {"HSE06": -384.677}, "of_which_Kumagai_Oba_correction_eV": 0, "nearest_atoms": ["Mg -1.44 1.44 0.03", "Sn 1.44 -1.44 -0.03", "As 0.07 2.87 1.46", "As -2.87 -0.07 1.46", "As -2.87 2.87 -1.48", "As -0.02 0.02 -1.56", "As 2.95 -2.95 -1.50", "As 2.92 0.06 1.49", "As -0.06 -2.92 1.49"]}], "search": {"charges_tried": [-2, -1, 0, 1, 2], "r2SCAN_relaxations_in_the_small_cell": 282, "r2SCAN_relaxations_in_the_main_cell": 11, "HSE06_relaxations": 1}, "host_crystal": {"lattice": "relaxed in r²SCAN", "primitive_cell_Å": ["2.8335 -2.8335 0.0000", "-2.8335 0.0000 -2.8333", "2.8335 2.8335 0.0000"], "atoms_Å": ["Ga 0.0000 0.0000 0.0000", "As 1.4167 -1.4167 -1.4167"], "static_permittivity_in_r2SCAN_xx_yy_zz": [13.6, 13.6, 13.6], "supercells": {"small": {"atoms": 64, "nearest_image_Å": 11.3}, "main": {"atoms": 216, "nearest_image_Å": 17.0, "matrix": [[3, 6, 3], [3, 0, 3], [3, 0, -3]], "k_point": [0.23, -0.23, -0.25]}, "large": {"atoms": 440, "nearest_image_Å": 23.7}}}, "run_times": ["search of many r²SCAN relaxations, four at a time, in the small cell, 9 runs (64 atoms): 618 to 2,179 s each on 16 vCPUs (AMD EPYC).", "r²SCAN relaxation, in the main cell: 72 s on 32 vCPUs (AMD EPYC).", "r²SCAN relaxation, in the main cell, 12 runs: 6 to 18 s each on one H100.", "HSE06 band edges, in the primitive cell (2 atoms): 15 s on 32 vCPUs (AMD EPYC).", "r²SCAN band edges, in the primitive cell, 2 runs (2 atoms): 6 to 25 s each on 32 vCPUs (AMD EPYC).", "HSE06 relaxation, in the main cell, 2 runs: 16 to 19 s each on one H100.", "r²SCAN single point, in the main cell on 2×2×2 k-points: 273 s on 32 vCPUs (AMD EPYC).", "r²SCAN single point, in the main cell on 2×2×2 k-points, 5 runs: 10 to 11 s each on one H100.", "r²SCAN single point, in the main cell: 5 s on one H100.", "r²SCAN relaxation, in the large cell, 2 runs: 14 to 16 s each on one H100."]}